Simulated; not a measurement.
{"formula": "PbCrO4", "space_group": "P2_1/c", "property": "the elastic constants, and the bulk, shear and Young's moduli", "method": {"name": "small strains, starting from the crystal as relaxed in PBE+D3", "program": "our DFT code", "run_in": "PBE+D3", "as_run": ["Our DFT code strained the relaxed crystal, in PBE+D3."], "in_general": "The cell is strained slightly along each independent direction, its atoms are relaxed, and the elastic constants are read from the stresses, in the ground state's own method and magnetic order. The moduli are Hill's means for a dense polycrystal at 0 K. They say how a perfect crystal gives at first, and nothing of when it yields or breaks. Our DFT code, VASP or ABINIT gives the forces and stresses, and our own scripts fit the constants to them. Outside our DFT code they also relax the atoms, and they correct VASP's stress for its cutoff."}, "notes": ["Our DFT code strained the relaxed crystal, in PBE+D3."], "caution": "Some of these results are doubtful; see the notes after them.", "values": {"bulk_modulus_in_GPa": 42, "shear_modulus_in_GPa": 20, "Young's_modulus_in_GPa": 51}, "structure": {"cell": {"a": 6.834, "b": 7.478, "c": 8.764, "beta": 127.21}, "sites": [["Pb", "4e", 0.1797, 0.1422, 0.2789], ["Cr", "4e", 0.3207, 0.6644, 0.2017], ["O", "4e", 0.1432, 0.6554, 0.625], ["O", "4e", 0.1939, 0.5091, 0.2507], ["O", "4e", 0.3464, 0.598, 0.0333], ["O", "4e", 0.397, 0.2112, 0.1111]], "relaxed_in": "PBE+D3", "starting_structure": "a measured one from the Crystallography Open Database"}, "notes_on_the_results": {"notes": ["Elastic constants in GPa (atoms relaxed under strains of about 1%, x along a and y in the plane of a and b): C₁₁ = 91.3, C₁₂ = 14.7, C₁₃ = 27.9, C₂₂ = 80.6, C₂₃ = 30.6, C₃₃ = 65.3, C₄₄ = 23.4, C₅₅ = 12.9, C₆₆ = 16.0, C₁₅ = 2.4, C₂₅ = −5.5, C₃₅ = −1.7, C₄₆ = −6.5.", "A polycrystal, by Hill's mean: bulk modulus 42.5 GPa, shear modulus 19.6 GPa, Young's modulus 50.9 GPa, Poisson's ratio 0.30."], "on_the_method": {"caveats": ["D3's coefficients change steeply with this crystal's size, which may have given it a false cell, energy, modulus or magnetic order."]}}, "run_times": {"this_calculation": ["Our DFT code, PBE+D3 relaxation in a fixed cell for the elastic constants, 9 runs (24 atoms, 60 k-points): from 4 s (1 step) to 1.9 min (8 steps) on 16 vCPUs, summing to 9.3 min."]}}